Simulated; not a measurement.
{"formula": "Tl2UBr4F2", "space_group": "C2/m", "property": "refractive index and optical absorption", "method": {"name": "r²SCAN+U by independent particles, moved to HSE06's gap, without excitons, local fields, phonons or spin–orbit coupling", "program": "dft", "known_error": "We have no test on magnets, and in our tests on 54 other crystals with direct gaps over 1.2 eV, it missed the refractive index measured below the gap by 3% on average."}, "notes": ["In a magnet one shift for all transitions is crude, and those within an ion's own shell, which colour many such crystals, are missing. With Tl and uranium, spin–orbit coupling could lower the edge by anything from almost nothing to about 1.2 eV, and no value from this spectrum is corrected for that. If p, d or f levels of Tl and uranium form a band edge, spin–orbit coupling mixes them, which can brighten a weak or forbidden transition, though not one that parity forbids, and can shrink the spread between polarisations. r²SCAN+U misplaces the f levels of uranium, so the transitions from or to them are unreliable.", "Spin–orbit coupling, which is left out, splits a partly filled f shell, and may change the gap and this spectrum markedly.", "The onsets share the error of HSE06's gap. We have no test on such magnets, and in our tests on four magnetic dioxides of actinides HSE06 missed the measured gap by 0.3 eV on average.", "Coordinates of k are in the reciprocal axes of the conventional cell.", "The remaining notes are on the crystal's structure and ground state.", "The ground state's moments on uranium are the spins alone, without the orbital moments that spin–orbit coupling brings. The real moments on uranium, and their order, may be quite different, or they may vanish.", "In our tests on UO₂, CeO₂ and CeF₃, the gap in r²SCAN+U was about 1 to 3 eV too narrow (against the measured gaps in Chen and Kaltsoyannis, J. Phys. Chem. C 126, 11426, 2022; Lukens et al., Chemical Science, 2023; and Itoh et al., Journal of Luminescence, 2009).", "With spin–orbit coupling a gap in r²SCAN+U is usually too narrow, so it needn't be nearer the real one than the gap without.", "r²SCAN+U can choose the wrong magnetic order, or give one to a crystal that really has none."], "caution": "Some of these results are doubtful; see the notes after them.", "values": {"refractive_index_at_long_wavelengths": 1.92, "electronic_permittivity": 3.67, "refractive_index_at_589_nm": 1.96, "refractive_index_at_589_nm_by_polarisation": {"at 43° from c": 1.88, "along b": 2.0, "at 37° from a": 2.01}, "birefringence_at_long_wavelengths": 0.117, "birefringence_at_589_nm": 0.132, "abbe_number": 28, "onset_of_direct_absorption_at_1_per_μm_eV": 4.1, "onset_above_band_gap_eV": 0.66, "onset_of_direct_absorption_at_10_per_μm_eV": 5.19, "direct_absorption_at_589_nm_per_μm": 0, "efficiency_of_an_ideal_solar_cell_0.5_μm_thick_by_direct_absorption_percent": 0.1}, "structure": {"cell": {"a": 11.899, "b": 7.986, "c": 5.695, "beta": 96.46}, "sites": [["Tl", "4i", 0.3342, 0, 0.71], ["U", "2a", 0, 0, 0], ["Br", "8j", 0.1156, 0.259, 0.7763], ["F", "4i", 0.1318, 0, 0.2671]], "relaxed_in": "r²SCAN+U (U = 1 eV on uranium)", "starting_structure": "a calculated one from the Alexandria database"}, "ground_state": {"method": "r²SCAN+U", "program": "dft", "energy_above_hull_meV_per_atom": 45, "magnetic_order": "ferromagnetic", "kind_of_order_is_decided_in_this_method": false}, "notes_on_the_results": {"notes": ["Every transition is moved up by 1.35 eV, which makes the least direct gap 3.55 eV, as in HSE06. The band gap in HSE06 is 3.44 eV, and without phonons nothing is absorbed between the two.", "The transition across r²SCAN+U's least direct gap, at the zone-boundary point k = (0, 0, 0.5), is forbidden or nearly so: its Kane energy 2|p|²/m is under 0.01 eV. The first transition at that point whose mean Kane energy is 1 eV or more lies 2.74 eV higher.", "Direct absorption that is under 1 per μm, but can still matter in a thick piece, begins at the least direct gap of 3.55 eV.", "Some polarisation reaches 1 per μm at 4.08 eV, but from 4.17 to 4.69 eV none does, and only at 4.97 eV do they all. The first polarisation lies along b and the last at 48° from a, 90° apart. In between, the strongest absorption falls back to 0.03 per μm, at 4.50 eV.", "Up to 11 eV, the mean ε₂, smoothed by 0.1 eV, has a peak of 7.4 at 7.3 eV.", "A weaker band lies below the main absorption, and the onset at 1 per μm may be either's.", "The remaining notes are on the crystal's structure and ground state.", "The magnetic order is undecided, since the lowest states are too close to rank with confidence.", "The gap depends on the order: in r²SCAN+U and on the same k-points, another state, with opposed spins and no net moment, has a gap that is 0.06 eV wider."]}, "run_times": {"this_property": ["HSE06 single point with band energies, 2 runs (9 atoms, 36 k-points, bands at 5 k-points, spin-polarised): 2.8 to 4.7 min each on 16 vCPUs (Intel Xeon).", "PBEsol+U single point, 2 runs (9 atoms, 12 k-points, spin-polarised): 11 to 30 s each on 4 vCPUs (Intel Xeon).", "PBEsol+U search for the lowest filling of the orbitals (9 atoms, 12 k-points, spin-polarised, light settings): 2.0 min on 4 vCPUs (Intel Xeon).", "r²SCAN+U single point with independent-particle optics, 2 runs (9 atoms, 180 k-points, spin-polarised): 31 s (1 k-point for the optics, 30 empty bands) and 9.7 min (60 empty bands, k·p interpolation between the k-points) on 16 vCPUs.", "Together these used 4.9 vCPU-hours."]}}